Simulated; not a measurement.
{"formula": "CsMgH3", "space_group": "R-3m", "property": "relaxed structure and formation energy", "method": {"name": "r²SCAN", "program": "dft", "known_error": "On compounds other than oxides and halides in our tests, it missed measured formation enthalpies by 0.06 eV per atom and volumes by 1.6% on average. Its competing phases and elements may have used one too. Put on one zero, their energies agreed within 0.13 meV per atom in nine of ten, but about one magnetic run in fifty ended in another state."}, "notes": ["A learned potential took the relaxation's first steps, and DFT finished it. No distortion of lower symmetry was looked for, except any that an order of spins or orbitals brings, so the crystal may be unstable against one.", "The hull is built from a list of measured and predicted phases of these elements, in the same method. Most of those were relaxed by a learned potential and then loosely by DFT, which in a few left the potential's cell as it was.", "The formation energy leaves out zero-point energy, which matters with so much hydrogen.", "A label such as Cs1 counts that element's sites, in the structure's order.", "The measured crystal that matches it was made under high pressure, and may be only metastable at normal pressure.", "The formation energy is relative to bcc Cs, hcp Mg and H₂ molecules.", "The gap in r²SCAN is typically 20 to 30% too narrow, by our tests."], "values": {"formation_energy_eV_per_atom": -0.335, "energy_above_hull_meV_per_atom": 0, "cohesive_energy_eV_per_atom": 2.21, "band_gap_eV": 3.28, "gap_is_direct": false, "least_direct_gap_eV": 3.81, "density_g_per_cm3": 3.2, "volume_Å3_per_atom": 16.63, "magnetic_order": "none", "dimensions_of_bonding": 3, "is_polar": false, "nearest_neighbours_Å": {"Mg–H": 1.97, "Cs–H": 3.12}, "neighbours": {"Cs1": "12 H (6 at 3.12 and 6 at 3.20 Å) [CsH₁₂ cuboctahedron]", "Cs2": "12 H (6 at 3.15, 3 at 3.17 and 3 at 3.22 Å) [CsH₁₂ anticuboctahedron]", "Mg1": "6 H at 1.97 Å [MgH₆ octahedron, angles 80 to 100°]", "Mg2": "6 H (3 at 2.01 and 3 at 2.07 Å) [MgH₆ octahedron, angles 78 to 98°]", "H1": "2 Mg at 2.07 Å (180° apart) and 4 Cs (2 at 3.12 and 2 at 3.22 Å)", "H2": "2 Mg at 1.97 and 2.01 Å (85° apart) and 4 Cs (2 at 3.15, 1 at 3.17 and 1 at 3.20 Å)"}, "shortest_distances_of_other_pairs_Å": {"Mg–Mg": 2.69, "Cs–Mg": 3.69}, "lowest_mixture_of_other_formulas": [{"formula": "Cs4Mg3H10", "space_group": "Cmce", "share_of_atoms": 0.85, "formation_energy_eV_per_atom": -0.346, "structure_is_from": "the Materials Project"}, {"formula": "MgH2", "space_group": "P4_2/mnm", "share_of_atoms": 0.15, "formation_energy_eV_per_atom": -0.265, "structure_is_from": "the Materials Project"}], "energy_above_that_mixture_meV_per_atom": -1}, "structure": {"cell": {"a": 6.232, "c": 22.249}, "sites": [["Cs", "3a", 0, 0, 0], ["Cs", "6c", 0, 0, 0.2132], ["Mg", "3b", 0, 0, 0.5], ["Mg", "6c", 0, 0, 0.3791], ["H", "9e", 0.5, 0, 0], ["H", "18h", 0.1362, 0.8638, 0.5591]], "relaxed_in": "r²SCAN", "before_relaxation": {"source": "a measured one, of the deuterated compound, from the Crystallography Open Database", "space_group": "R-3m", "cell": {"a": 6.234, "c": 22.307}, "sites": [["Cs", "3a", 0, 0, 0], ["Cs", "6c", 0, 0, 0.2111], ["Mg", "3b", 0, 0, 0.5], ["Mg", "6c", 0, 0, 0.376], ["H", "9e", 0.5, 0, 0], ["H", "18h", 0.138, 0.862, 0.5596]]}}, "measured": ["Measured at an unlisted temperature: a = 6.234 Å and c = 22.307 Å (Bertheville et al., Journal of Alloys and Compounds 330, 152, 2002; COD 1531173). That crystal had deuterium in place of hydrogen. That crystal was made under high pressure. The relaxed volume is 0.3% smaller. In the measured cell, the relaxed fractional coordinates put every atom within 0.07 Å of its measured place."], "notes_on_the_results": {"notes": ["Through its 6 H, Mg1 shares faces with 2 Mg. Through its 6 H, Mg2 shares a face with 1 Mg, and corners with 3 Mg (Mg–H–Mg 180°). That count leaves out Cs.", "Another structure of this formula, a measured one (COD 1532046) in space group Pmmn, lies 3 meV per atom below the crystal, which counts as a tie, and its volume is about 4% larger.", "The relaxed crystal is itself among the listed phases, one from the Materials Project, and the Materials Project or the COD lists a sample in its space group.", "No moments survive from a start with parallel spins.", "The band gap is indirect, from the zone-boundary point k = (0.5, 0, 0.5) to the zone-boundary point k = (0, 0, 1.5). The least direct gap lies at the zone-boundary point k = (0, 0, 1.5). Here k is in the reciprocal axes of the conventional cell."]}, "run_times": {"relaxation_and_ground_state": ["The learned potential PET-MAD, first guess at the structure, which DFT may not use (15 atoms): 11 s on 4 vCPUs (Intel Xeon).", "r²SCAN single point, 2 runs (15 atoms): 7 s (49 k-points, spin-polarised) and 10 s (196 k-points) on 4 vCPUs (AMD EPYC).", "r²SCAN relaxation (15 atoms, 49 k-points, 5 steps): 8 s on 4 vCPUs (AMD EPYC).", "r²SCAN single point with band energies, 3 runs (15 atoms, 49 k-points): from 5 s (bands at 7 k-points) to 10 s (bands at 49 k-points) on 4 vCPUs (AMD EPYC), summing to 23 s.", "Together these used 3.9 vCPU-minutes."]}}